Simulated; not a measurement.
{"formula": "Rh2MnGe", "space_group": "Fm-3m", "property": "relaxed structure and ground state", "method": {"name": "SCAN", "program": "VASP 6.6.1", "in_general": "The crystal is relaxed with density functional theory in VASP, a plane-wave PAW code, using SCAN, a meta-GGA functional, with spin. DFT starts from a learned potential's guess (PET-MAD or PET-OMat) where that lies near the starting structure, and from the starting structure too where the guess goes far. A few collinear magnetic orders are tried wherever a moment survives, and the relaxation keeps the starting symmetry unless such an order lowers it. All this is at 0 K, for perfectly ordered crystals, without zero-point energy, spin–orbit coupling, a Hubbard U or long-range dispersion forces. VASP gives the energies, forces and stresses, and our own optimiser moves the atoms and the cell, with the stress corrected for the finite cutoff."}, "values": {"volume_Å3_per_atom": 13.57, "density_g_per_cm3": 10.2, "formation_energy_eV_per_atom": -0.616, "band_gap_eV": 0.0, "magnetic_order": "ferromagnetic", "net_spin_moment_μB_per_formula_unit": 5.02, "largest_atomic_spin_moment_μB": 3.84}, "structure": {"cell": {"a": 6.011}, "sites": [["Rh", "8c", 0.25, 0.25, 0.25], ["Mn", "4a", 0, 0, 0], ["Ge", "4b", 0.5, 0.5, 0.5]], "relaxed_in": "SCAN", "starting_structure": "a calculated one from the Materials Project", "before_relaxation": {"space_group": "Fm-3m", "cell": {"a": 6.041}, "sites": [["Rh", "8c", 0.25, 0.25, 0.25], ["Mn", "4a", 0, 0, 0], ["Ge", "4b", 0.5, 0.5, 0.5]]}}, "notes_on_the_results": {"notes": ["Relaxed Rh₂MnGe: space group Fm-3m, 4 atoms in the primitive cell, 13.57 Å³ per atom, 10.20 g/cm³", "Neighbours: Rh has 4 Ge at 2.60 Å, 4 Mn at 2.60 Å and 6 Rh at 3.01 Å. Mn has 8 Rh at 2.60 Å and 6 Ge at 3.01 Å. Ge has 8 Rh at 2.60 Å and 6 Mn at 3.01 Å.", "Formation energy: −0.616 eV per atom, from fcc Rh (space group Fm-3m), antiferromagnetic δ-Mn (space group Im-3m, not its usual form) and Ge (space group Fd-3m).", "Magnetism: ferromagnetic, with a net moment of 5.02 μB per formula unit (μ₀M = 1.078 T). The moments within atomic spheres, whose radii are about 0.4 of each atom's shortest bond and so grow with it, are Rh 0.56, Mn 3.84 μB.", "This is the lowest state found from six collinear starts. On the structure relaxed from parallel spins, rougher runs with fewer k-points give the states these energies in meV per Mn, by the share of Mn–Mn pairs that are opposed: parallel, 0; 1/4 at 4.25 Å and half at 6.01 Å, +125; 2/3 at 4.25 Å and 1/3 at 6.01 Å, +159; 2/3 at 4.25 Å and none at 6.01 Å, +163. One opposed order ends in a cell of another shape, which differs from this one by a strain of up to 9%, and lies 72 meV per Mn above this state. That isn't a coupling of the spins, so the list's differences are counted instead. An order that turns over less often, as with two layers up and two down, or unevenly, as with one spin in four, lies closer to parallel spins, at +125 meV per Mn in the rougher runs, but isn't counted as the best other state. The list leaves out further states, from +168 up.", "Band gap (SCAN): none, so it is a metal. The density of states at the Fermi level, averaged over about 0.1 eV, is 0.26 per eV per atom. Its spin polarisation is 93%, in favour of the majority spin."]}, "run_times": {"this_calculation": ["VASP, SCAN single point, 6 runs (spin-polarised, light settings): from 81 s (4 atoms, 5×5×5 k-mesh) to 8.3 min (8 atoms, 256 k-points) on 4 vCPUs (Intel Xeon), summing to 23 min.", "VASP, SCAN single point, 3 runs (spin-polarised): from 6.4 min (8 atoms, 392 k-points) to 14 min (16 atoms, 128 k-points, light settings) on 16 vCPUs (AMD EPYC), summing to 32 min.", "The learned potential PET-OMat, finite-difference Hessian to precondition DFT's relaxation, 5 runs: from 8 s (4 atoms) to 10 s (8 atoms) on 4 vCPUs (AMD EPYC), summing to 44 s.", "VASP, SCAN relaxation, 5 runs (spin-polarised): from 13 min (4 atoms, 2,000 k-points, 3 steps) to 47 min (8 atoms, 245 k-points, 7 steps) on 16 vCPUs, summing to 1.8 h.", "VASP, SCAN single point with band energies (4 atoms, 2,000 k-points, bands at 83 k-points, spin-polarised): 7.0 min on 16 vCPUs (AMD EPYC).", "Together these used 41 vCPU-hours."]}}